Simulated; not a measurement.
{"formula": "Ni5PdSbTe2", "space_group": "I4mm", "property": "electric field gradients and quadrupole couplings", "method": {"name": "r²SCAN", "program": "our DFT code", "known_error": "In our tests on 74 crystals, 83 quadrupole couplings of various elements lay typically 10% from the measured ones, and within 25% four times in five, though small ones can be far off."}, "notes": ["The gradients are for atoms at rest. Vzz is the tensor's principal value of largest size. A coupling is the size of eQVzz/h, for the isotope's tabulated quadrupole moment Q (Stone, IAEA, INDC(NDS)-0833, 2021). A site's number counts its element's sites in the structure's order.", "Spin–orbit coupling is left out, which can move the gradients at and beside Sb and Te. In our tests it moved some heavy elements' by next to nothing, and Bi's in Bi₂Se₃ by over half.", "The gradient at Pd is what is left of large parts that cancel. In our repeats of gradients over 0.3 × 10²¹ V/m² that passed our other checks, our DFT code's and VASP's sizes differed by over a quarter at 3 of 36 sites of Pd and 12 of 55 of Pt."], "caution": "Some of these results are doubtful; see the notes after them.", "values": {"sites": {"Ni1": {"Vzz_1e21_V_per_m2": -2.44, "asymmetry": 0.0, "isotope": "61Ni", "quadrupole_coupling_size_MHz": 9.57, "highest_NQR_line_MHz": 4.78}, "Ni2": {"Vzz_1e21_V_per_m2": 2.38, "asymmetry": 0.08, "isotope": "61Ni", "quadrupole_coupling_size_MHz": 9.33, "highest_NQR_line_MHz": 4.67}, "Ni3": {"Vzz_1e21_V_per_m2": 2.21, "asymmetry": 0.02, "isotope": "61Ni", "quadrupole_coupling_size_MHz": 8.66, "highest_NQR_line_MHz": 4.33}, "Pd": {"Vzz_1e21_V_per_m2": -4.82, "asymmetry": 0.0, "isotope": "105Pd", "quadrupole_coupling_size_MHz": 76.9, "highest_NQR_line_MHz": 23.1}, "Sb": {"Vzz_1e21_V_per_m2": -3.75, "asymmetry": 0.0, "Vzz_axis": "along c", "isotope": "121Sb", "quadrupole_coupling_size_MHz": 49.2, "highest_NQR_line_MHz": 14.8}, "Te1": {"Vzz_1e21_V_per_m2": 5.39, "asymmetry": 0.0}, "Te2": {"Vzz_1e21_V_per_m2": -9.39, "asymmetry": 0.0}}}, "structure": {"cell": {"a": 3.887, "c": 19.266}, "sites": [["Ni", "2a", 0, 0, 0], ["Ni", "4b", 0, 0.5, 0.0871], ["Ni", "4b", 0, 0.5, 0.4117], ["Pd", "2a", 0, 0, 0.3064], ["Sb", "2a", 0, 0, 0.4992], ["Te", "2a", 0, 0, 0.1673], ["Te", "2a", 0, 0, 0.8249]], "relaxed_in": "r²SCAN", "starting_structure": "a calculated one, made by putting other elements into a structure from the Materials Project or the Crystallography Open Database and relaxing it with the learned potential PET-OMat"}, "ground_state": {"method": "r²SCAN", "program": "our DFT code", "energy_above_hull_meV_per_atom": 32, "magnetic_order": "none"}, "notes_on_the_results": {"notes": ["By Löwdin's projections, Sb's p orbital along the axis of Vzz holds 1.23 electrons, and the two across it 1.23 each on average. These counts move charge from anions to cations, so they compare only between sites with like neighbours, and to about 0.03 electron. In our tests an imbalance of under 0.2 electron followed the gradient poorly.", "The gradient at Ni1, Ni2 and Ni3 is less sure than the known error says. In our repeats of gradients over 0.3 × 10²¹ V/m² that passed our other checks, our DFT code's and VASP's sizes differed by over a quarter at 17 of 48 sites of Ni and 12 of 44 of Ir, against 4% of all others.", "At Ni1, Ni2, Ni3, Pd, Te1 and Te2, a coarser mesh of k-points may change the gradient by up to a quarter, or by 0.04 × 10²¹ V/m² where it is small."]}, "run_times": {"this_property": ["Our DFT code, r²SCAN single point with electric field gradients, 2 runs (9 atoms): 18 s (1,600 k-points) and 29 s (2,700 k-points) on 16 vCPUs (AMD EPYC).", "Our DFT code, r²SCAN single point (9 atoms, 675 k-points): 53 s on 4 vCPUs (AMD EPYC).", "Together these used 16 vCPU-minutes."]}}